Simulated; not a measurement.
{"formula": "LiEu3O4", "space_group": "Pnma", "property": "Bader charges", "method": {"name": "r²SCAN, with Bader's analysis of the density", "program": "our DFT code", "known_error": "In our tests on over 100 crystals, our DFT code's and VASP's mean charges of an element differed by 0.01 e in the median, and by about 0.3 e at most, in perchlorates, where our DFT code's match a calculation with all the electrons."}, "notes": ["Sites are numbered by element in the order of the structure's list, and are given only where an element's atoms differ by 0.05 e or more.", "A Bader charge is not an oxidation state: in a salt it's usually smaller, and in an alloy it also counts how the atoms share the space.", "Our own script averages the atoms' charges, and gives any maximum of the density on a bond between two like atoms of a non-metal or metalloid to those atoms.", "Electrons between the atoms, as in an electride, count as an atom's unless the density has a maximum there.", "The remaining notes are on the crystal's structure and ground state.", "r²SCAN can make the volume of a compound of divalent Eu 5% too small.", "r²SCAN can choose the wrong magnetic order in a metal."], "caution": "The crystal's structure or ground state is in some doubt; see the notes after the results.", "structure": {"cell": {"a": 11.367, "b": 3.447, "c": 11.62}, "sites": [["Li", "4c", 0.1531, 0.25, 0.0959], ["Eu", "4c", 0.1313, 0.25, 0.574], ["Eu", "4c", 0.3591, 0.25, 0.7969], ["Eu", "4c", 0.3991, 0.25, 0.3899], ["O", "4c", 0.022, 0.25, 0.3844], ["O", "4c", 0.2394, 0.25, 0.9614], ["O", "4c", 0.2693, 0.25, 0.2181], ["O", "4c", 0.4449, 0.25, 0.6059]], "relaxed_in": "r²SCAN", "starting_structure": "a measured one from the Crystallography Open Database"}, "values": {"mean_charges_e": {"Li": 0.87, "Eu": 1.68, "O": -1.47}, "charges_of_unlike_sites_e": {"Eu1": 1.67, "Eu2": 1.7, "Eu3": 1.65, "O1": -1.44, "O2": -1.48, "O3": -1.48, "O4": -1.51}, "mean_basin_volumes_Å3": {"Li": 2.8, "Eu": 17.1, "O": 14.9}}, "ground_state": {"method": "r²SCAN", "program": "our DFT code", "energy_above_hull_meV_per_atom": 0, "magnetic_order": "ferromagnetic"}, "notes_on_the_results": {"notes": ["The remaining notes are on the crystal's structure and ground state.", "Its Eu has a moment of about 6 μB, which marks it as trivalent, or nearly so. The real trivalent ion has no moment in its ground state, since its orbital moment, which is left out here, cancels its spin. r²SCAN also puts its one empty majority-spin 4f level at or just above the Fermi level, which closes any real gap or makes it far too narrow.", "r²SCAN puts europium's filled 4f states too high, which often closes a gap, and then makes its magnetic order unreliable. In that functional the crystal's electrons nearly fill whole bands, so the real one may well be a semiconductor."]}, "run_times": {"this_property": ["Our DFT code, r²SCAN single point with Bader charges, with its SCF unconverged (32 atoms, 180 k-points, spin-polarised): 9.8 min on 16 vCPUs (AMD EPYC).", "Our DFT code, r²SCAN single point with Bader charges (32 atoms, 180 k-points, spin-polarised): 15 min on 32 vCPUs (AMD EPYC).", "Together these used 11 vCPU-hours."]}}